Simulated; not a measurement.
{"formula": "Y3CuGeSe7", "space_group": "P6_3", "property": "band gap", "method": {"name": "HSE06, without phonons or spin–orbit coupling, but for the values that name the coupling", "program": "dft", "known_error": "In our tests on 80 compounds of Cu or Ag, HSE06 missed the measured gap by 0.35 eV on average, and was usually too narrow."}, "notes": ["HSE06's band edges were sought on its k-mesh, at points where the ground state's bands lie at or near their edges, and where its own levels pointed to a narrower gap. So a place that symmetry doesn't fix is usually taken from those bands, and is only rough.", "Coordinates of k are in the reciprocal axes of the conventional cell."], "values": {"band_gap_eV": 2.06, "gap_type": "direct", "valence_top_at": "near k = (0, 0, 0.34)", "conduction_bottom_at": "near k = (0, 0, 0.34)", "least_direct_gap_eV": 2.06, "band_gap_with_spin_orbit_eV": 2.0}, "structure": {"cell": {"a": 10.267, "c": 6.18}, "sites": [["Y", "6c", 0.1406, 0.3573, 0], ["Cu", "2a", 0, 0, 0.4282], ["Ge", "2b", "1/3", "2/3", 0.5832], ["Se", "2b", "1/3", "2/3", 0.2038], ["Se", "6c", 0.0938, 0.5724, 0.7456], ["Se", "6c", 0.1064, 0.2615, 0.4491]], "relaxed_in": "r²SCAN", "starting_structure": "a calculated one from the Materials Project"}, "ground_state": {"method": "r²SCAN", "program": "dft", "energy_above_hull_meV_per_atom": 9, "band_gap_eV": 1.48, "magnetic_order": "none"}, "notes_on_the_results": {"notes": ["The gap with spin–orbit coupling is HSE06's, less the 0.06 eV that the coupling takes from the gap in r²SCAN on this structure."]}, "run_times": {"this_property": ["HSE06 single point with band energies (24 atoms, 45 k-points, bands at 6 k-points): 99 s on 32 vCPUs (AMD EPYC).", "r²SCAN+SOC single point with band energies (24 atoms, 36 k-points, with a search for the band edges over many further k-points): 2.3 min on 16 vCPUs (AMD EPYC).", "Together these used 89 vCPU-minutes.", "Of these, the runs added for a study of the band edges with spin–orbit coupling (methods run: r²SCAN+SOC) used 36 vCPU-minutes.", "A calculation may also rest on runs that weren't added for it."]}}